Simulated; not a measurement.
{"formula": "CaGe2O5", "space_group": "C2/c", "property": "point defect", "of": {"defect": "interstitial H"}, "method": {"name": "HSE06 supercell at one k-point, with the atoms held where r²SCAN left them after a search in PBEsol, and corrected for its size", "program": "VASP 6.6.1, with our DFT code for the band gap and the permittivities, and pydefect 0.10.1 for the correction", "known_error": "Hydrogen's levels were 0.09 eV from measured ones on average in eight semiconductors, though in wide gaps it came out deep where a shallow state is also seen."}, "notes": ["Charges from +1 to −1 were calculated, in a supercell of 80 atoms whose images lie 9.8 Å apart. There, at one mean-value k-point, away from Γ, VASP relaxed eleven defect structures with PBEsol, and then, with r²SCAN, the best at each charge that the defect held. A relaxation stops, often at its first step in the second functional, once it is predicted to gain under 4 meV more in the first or 8 meV in the second, and that gain is counted. One that runs out of steps may have up to 50 meV left. The size correction (after Kumagai and Oba) uses a static permittivity of 10.7 to 12.2 by axis.", "Only its likeliest places were calculated, so a lower one may have been missed. Only the nearest neighbours are listed, so longer bonds may be left out.", "The remaining notes are on the crystal's structure and ground state.", "A measured crystal that otherwise matches it is reported with a distortion to a lower symmetry, which the calculated one lacks.", "The gap in r²SCAN is typically 20 to 30% too narrow, by our tests."], "caution": "Some of these results are doubtful; see the notes after them.", "values": {"host_band_gap_eV": 4.63, "stable_charges": [1, -1], "transition_levels": [{"charges": "+1/-1", "above_valence_band_eV": 4.24, "below_conduction_band_eV": 0.39}]}, "structure": {"cell": {"a": 6.558, "b": 8.786, "c": 6.887, "beta": 113.21}, "sites": [["Ca", "4e", 0, 0.3291, 0.25], ["Ge", "4a", 0, 0, 0], ["Ge", "4e", 0, 0.685, 0.25], ["O", "4e", 0, 0.0689, 0.25], ["O", "8f", 0.1055, 0.202, 0.6017], ["O", "8f", 0.1934, 0.44, 0.9267]], "relaxed_in": "r²SCAN", "starting_structure": "a calculated one from the Materials Project"}, "ground_state": {"method": "r²SCAN", "program": "our DFT code", "energy_above_hull_meV_per_atom": 0, "magnetic_order": "none"}, "notes_on_the_results": {"notes": ["VASP then ran HSE06 on three of the defect's structures and on the perfect cell, with the atoms held. Those are the states that were stable in r²SCAN or might become so, and the hybrid hasn't tested any other charge. The valence-band top is the perfect cell's highest level, moved by r²SCAN's step from its k-point to the true top, and the gap of 4.6 eV is HSE06's by our DFT code.", "As the Fermi level rises through the gap, the defect's charge goes from +1 to −1. (+1/−1) lies 4.24 eV above the valence-band top and 0.39 eV below the conduction-band bottom. It takes more than one electron at once (negative U), and there the charge 0 lies 0.35 eV higher by a hydrogen-like estimate.", "Counting from the valence-band top, the study from r²SCAN's energies, in the same gap, has (+1/−1) at 4.15 eV.", "At a charge of +1, it has 1 O at 0.99 Å. At a charge of −1, it has 1 Ge at 1.56 Å and 1 Ca at 2.17 Å.", "HSE06 often makes so wide a gap too narrow, by a few tenths of an eV or, in the widest, by over 2 eV, so levels may lie further from one edge or both than is given, and one just inside the true gap may be missed.", "Another form of this crystal is 2 meV per atom lower, so this one may be unstable to a distortion that this supercell can't hold."]}, "run_times": {"this_property": ["Our DFT code, r²SCAN single point (16 atoms, 48 k-points): 11 s on 4 vCPUs (Intel Xeon).", "Our DFT code, HSE06 single point with band energies (16 atoms, 30 k-points, bands at 1 k-point): 35 s on 16 vCPUs (Intel Xeon).", "Our DFT code, r²SCAN single point with band energies (16 atoms, 135 k-points, bands at 4 k-points): 22 s on 4 vCPUs (Intel Xeon).", "Our DFT code, r²SCAN DFPT Γ-point phonons, permittivity and Born charges with their ground state (16 atoms, 48 k-points, further k-points of its own for the field's response): 35 s on 16 vCPUs (AMD EPYC).", "pydefect, finite-size charge corrections, 20 runs: 1 to 3 s each on 4 vCPUs (AMD EPYC), summing to 44 s.", "Its runs, timed or not, include those on the perfect crystal, and the semilocal search for the defect's structures."]}}